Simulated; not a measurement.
{"material": "In(101) on Al-ended Nb₂AlC(0001) (211 MAX structure)", "family": "metal films on conducting carbides and nitrides", "design": {"metal": "In(101)", "substrate": "Nb2AlC(0001):Al"}, "interface": "In(101) on Al-ended Nb₂AlC(0001) (211 MAX structure)", "metal_structure": "body-centred tetragonal", "model": "A clean film on a clean face, at 0 K. It is strained to a common cell with at least six of its atoms to a layer, and never to a smaller one or a multiple of that, even where the two lattices match, so it usually meets the face at many different sites. The work of adhesion is the work to part them, or twice the metal's surface energy if that is less. The contact angle follows from it by the Young–Dupré equation.", "method": "r²SCAN+rVV10 with PAW at 450 eV, in the DFT code. The learned potential PET-MAD searched for the face's reconstruction and the film's placing, and DFT relaxed the lowest that it found, with the ceramic's lower half held and the film's outer layers rigid. There is no dipole correction. Each material's crystal and surface energy, and an insulator's band edges, were calculated once beforehand, and aren't among this design's timed runs.", "check_against_measurements": {"summary": "The work of adhesion was compared with published wetting, mostly read at second hand (Samsonov 1980, Xiao 1996, Nicholas 1998, Frage 2002, and others). Nearly all is of liquid drops, whose works were divided by 0.78, the median ratio of the liquids' measured tensions to the calculated surface energies. Only six pairs on these crystals were scored, too few for a verdict. Changes between Ag, Cu, Co and Ni on TiN were 0.89 J/m² off, against 1.68 for predicting none. The one change of substrate was 2.7 J/m² off, against a single doubtful angle for Co on ZrN, so the least change is supported only for a change of metal. On TiN and TiC, Ag, Cu, Co and Sn came out 0.5 to 1.2 J/m² too high. Pairs that reacted in the laboratory or were disputed were left out, though some are allowed here, such as Co on TiC. The angle was not scored, and the height is unchecked. Those six are all on the rock salt structure. Two that were found later, Cu on Mo₂C and Ag on Ti₂SnC, were missed by 0.1 and 0.2 J/m². The second was calculated to wet fully, so its value is just twice silver's surface energy. The other structures are unchecked, as are films of Sb, Bi and compounds.", "properties": {"work of adhesion": {"bar": "missed, with an error in a change of 1.30 J/m² where at most 0.45 was allowed, on 4 independent changes where 8 were needed", "least_change_taken_as_resolved": "1.5 J/m²"}}}, "warnings": ["This face's ending names its highest atoms, or an ionic crystal's highest cation, which needn't make up its whole outer plane."], "work_of_adhesion_J_per_m2": 1.03, "work_to_part_J_per_m2": 1.8, "work_to_part_before_sides_relax_J_per_m2": 1.84, "work_to_part_by_PET_MAD_J_per_m2": 1.27, "given_back_as_sides_relax_J_per_m2": {"film": 0.03, "ceramic": 0.01}, "contact_angle_degrees": 0, "metal_surface_energy_J_per_m2": 0.52, "ceramic_surface_energy_mean_of_both_faces_J_per_m2": 2.66, "first_layer_above_highest_ceramic_atom_angstrom": 2.56, "first_layer_to_nearest_ceramic_atom": {"In–Nb": {"least_angstrom": 4.6, "mean_angstrom": 4.9, "film_atoms": 8, "film_atoms_near_the_least": 5, "near_means_within_angstrom": 0.35}, "In–C": {"least_angstrom": 5.98, "mean_angstrom": 6.13, "film_atoms": 8, "film_atoms_near_the_least": 7, "near_means_within_angstrom": 0.35}, "In–Al": {"least_angstrom": 2.79, "mean_angstrom": 2.86, "film_atoms": 8, "film_atoms_near_the_least": 8, "near_means_within_angstrom": 0.35}}, "in_the_top_angstrom_of_a_cell_of_the_bare_face": "1 Al", "area_angstrom2": 74.9, "film_principal_strains": [0.0362, -0.0494], "angle_as_laid_between_film_shortest_in_plane_bond_and_face_shortest_repeat_degrees": 19.1, "k_mesh": [3, 3, 1], "crystals": ["Nb₂AlC is indexed in P63/mmc, with a = 3.099 Å, c = 13.924 Å, as DFT relaxed it. It started from the Materials Project's entry mp-996162, which PET-MAD relaxed first."], "structure_relaxed_by_PET_MAD": {"cell_angstrom": [[-1.549, 8.051, 0.0], [-9.297, 0.0, 0.0], [0.0, 0.0, 33.36]], "elements": ["Nb", "Nb", "Nb", "Nb", "Nb", "Nb", "Nb", "Nb", "Nb", "C", "C", "C", "C", "C", "C", "C", "C", "C", "Nb", "Nb", "Nb", "Nb", "Nb", "Nb", "Nb", "Nb", "Nb", "Al", "Al", "Al", "Al", "Al", "Al", "Al", "Al", "Al", "Nb", "Nb", "Nb", "Nb", "Nb", "Nb", "Nb", "Nb", "Nb", "C", "C", "C", "C", "C", "C", "C", "C", "C", "Nb", "Nb", "Nb", "Nb", "Nb", "Nb", "Nb", "Nb", "Nb", "Al", "Al", "Al", "Al", "Al", "Al", "Al", "Al", "Al", "In", "In", "In", "In", "In", "In", "In", "In", "In", "In", "In", "In", "In", "In", "In", "In", "In", "In", "In", "In", "In", "In", "In", "In", "In", "In", "In", "In", "In", "In", "In", "In"], "positions_angstrom": [[-6.196, 1.791, 5.5], [-7.746, 4.475, 5.5], [-9.296, 7.158, 5.5], [-3.098, 1.791, 5.5], [-4.647, 4.475, 5.5], [-6.196, 7.158, 5.5], [-9.296, 1.791, 5.5], [-1.548, 4.475, 5.5], [-3.098, 7.158, 5.5], [-6.197, 0.002, 6.677], [-7.746, 2.686, 6.677], [-9.296, 5.369, 6.677], [-3.098, 0.002, 6.677], [-4.647, 2.686, 6.677], [-6.197, 5.369, 6.677], [-9.296, 0.002, 6.677], [-1.548, 2.686, 6.677], [-3.098, 5.369, 6.677], [-4.648, 0.896, 7.939], [-6.198, 3.58, 7.939], [-7.747, 6.264, 7.939], [-1.549, 0.896, 7.939], [-3.098, 3.58, 7.939], [-4.648, 6.264, 7.939], [-7.747, 0.896, 7.939], [-9.296, 3.58, 7.939], [-1.549, 6.264, 7.939], [-6.198, 1.789, 10.19], [-7.747, 4.473, 10.19], [-9.297, 7.157, 10.19], [-3.099, 1.789, 10.19], [-4.648, 4.473, 10.19], [-6.198, 7.157, 10.19], [-9.297, 1.789, 10.19], [-1.55, 4.473, 10.19], [-3.099, 7.157, 10.19], [-4.649, 0.894, 12.44], [-6.198, 3.58, 12.44], [-7.746, 6.262, 12.441], [-1.551, 0.894, 12.439], [-3.102, 3.58, 12.438], [-4.65, 6.262, 12.442], [-7.748, 0.895, 12.439], [-9.296, 3.579, 12.438], [-1.55, 6.263, 12.439], [-7.745, 8.048, 13.689], [-7.746, 2.687, 13.688], [-9.294, 5.367, 13.688], [-4.649, 8.051, 13.69], [-4.651, 2.685, 13.688], [-6.198, 5.367, 13.694], [-10.847, 8.052, 13.687], [-1.552, 2.686, 13.683], [-3.104, 5.37, 13.69], [-6.2, 1.783, 14.929], [-7.746, 4.473, 14.932], [-9.294, 7.157, 14.929], [-3.097, 1.791, 14.93], [-4.648, 4.468, 14.933], [-6.191, 7.154, 14.934], [-9.297, 1.792, 14.924], [-1.55, 4.477, 14.921], [-3.094, 7.158, 14.933], [-4.638, 0.914, 17.117], [-6.154, 3.514, 17.118], [-7.801, 6.276, 17.121], [-1.544, 0.953, 17.113], [-3.057, 3.566, 17.125], [-4.629, 6.287, 17.124], [-7.761, 0.89, 17.1], [-9.328, 3.558, 17.11], [-1.548, 6.258, 17.107], [-10.204, 6.12, 19.794], [-12.94, 8.069, 19.708], [-16.056, 7.16, 19.6], [-12.338, 11.076, 19.596], [-15.796, 10.239, 19.676], [-18.873, 9.104, 19.845], [-13.364, 5.032, 19.627], [-18.488, 12.21, 19.547], [-12.163, 4.832, 22.451], [-14.891, 6.88, 22.411], [-18.167, 5.829, 22.476], [-14.261, 9.893, 22.378], [-17.516, 8.886, 22.516], [-11.591, 7.838, 22.469], [-17.028, 11.94, 22.363], [-20.279, 10.84, 22.387], [-10.446, 4.528, 25.161], [-13.158, 6.54, 25.161], [-16.45, 5.534, 25.161], [-12.577, 9.56, 25.161], [-15.869, 8.553, 25.161], [-19.162, 7.547, 25.161], [-15.288, 11.573, 25.161], [-18.581, 10.566, 25.161], [-11.351, 6.238, 27.86], [-14.062, 8.25, 27.86], [-17.355, 7.244, 27.86], [-13.481, 11.27, 27.86], [-16.774, 10.263, 27.86], [-20.067, 9.257, 27.86], [-14.644, 5.231, 27.86], [-19.486, 12.276, 27.86]]}, "structure_relaxed_by_DFT": {"cell_angstrom": [[-1.549, 8.051, 0.0], [-9.297, 0.0, 0.0], [0.0, 0.0, 33.36]], "elements": ["Nb", "Nb", "Nb", "Nb", "Nb", "Nb", "Nb", "Nb", "Nb", "C", "C", "C", "C", "C", "C", "C", "C", "C", "Nb", "Nb", "Nb", "Nb", "Nb", "Nb", "Nb", "Nb", "Nb", "Al", "Al", "Al", "Al", "Al", "Al", "Al", "Al", "Al", "Nb", "Nb", "Nb", "Nb", "Nb", "Nb", "Nb", "Nb", "Nb", "C", "C", "C", "C", "C", "C", "C", "C", "C", "Nb", "Nb", "Nb", "Nb", "Nb", "Nb", "Nb", "Nb", "Nb", "Al", "Al", "Al", "Al", "Al", "Al", "Al", "Al", "Al", "In", "In", "In", "In", "In", "In", "In", "In", "In", "In", "In", "In", "In", "In", "In", "In", "In", "In", "In", "In", "In", "In", "In", "In", "In", "In", "In", "In", "In", "In", "In", "In"], "positions_angstrom": [[-6.196, 1.791, 5.5], [-7.746, 4.475, 5.5], [-9.296, 7.158, 5.5], [-3.098, 1.791, 5.5], [-4.647, 4.475, 5.5], [-6.196, 7.158, 5.5], [-9.296, 1.791, 5.5], [-1.548, 4.475, 5.5], [-3.098, 7.158, 5.5], [-6.197, 0.002, 6.677], [-7.746, 2.686, 6.677], [-9.296, 5.369, 6.677], [-3.098, 0.002, 6.677], [-4.647, 2.686, 6.677], [-6.197, 5.369, 6.677], [-9.296, 0.002, 6.677], [-1.548, 2.686, 6.677], [-3.098, 5.369, 6.677], [-4.648, 0.896, 7.939], [-6.198, 3.58, 7.939], [-7.747, 6.264, 7.939], [-1.549, 0.896, 7.939], [-3.098, 3.58, 7.939], [-4.648, 6.264, 7.939], [-7.747, 0.896, 7.939], [-9.296, 3.58, 7.939], [-1.549, 6.264, 7.939], [-6.198, 1.789, 10.19], [-7.747, 4.473, 10.19], [-9.297, 7.157, 10.19], [-3.099, 1.789, 10.19], [-4.648, 4.473, 10.19], [-6.198, 7.157, 10.19], [-9.297, 1.789, 10.19], [-1.55, 4.473, 10.19], [-3.099, 7.157, 10.19], [-4.646, 0.893, 12.425], [-6.198, 3.579, 12.427], [-7.743, 6.26, 12.429], [-1.548, 0.894, 12.423], [-3.1, 3.578, 12.42], [-4.649, 6.264, 12.428], [-7.744, 0.894, 12.426], [-9.293, 3.577, 12.423], [-1.547, 6.262, 12.422], [-7.743, 8.045, 13.671], [-7.748, 2.68, 13.672], [-9.293, 5.364, 13.669], [-4.646, 8.05, 13.671], [-4.651, 2.68, 13.669], [-6.198, 5.364, 13.678], [-10.843, 8.05, 13.666], [-1.549, 2.68, 13.662], [-3.101, 5.369, 13.667], [-6.2, 1.777, 14.914], [-7.749, 4.466, 14.92], [-9.295, 7.153, 14.913], [-3.099, 1.789, 14.912], [-4.65, 4.465, 14.912], [-6.189, 7.154, 14.924], [-9.302, 1.787, 14.916], [-1.554, 4.47, 14.897], [-3.091, 7.156, 14.917], [-4.617, 0.917, 17.126], [-6.126, 3.509, 17.124], [-7.796, 6.273, 17.12], [-1.563, 0.948, 17.12], [-3.074, 3.561, 17.127], [-4.602, 6.284, 17.123], [-7.763, 0.886, 17.107], [-9.372, 3.571, 17.111], [-1.555, 6.221, 17.101], [-10.273, 6.173, 19.829], [-13.065, 8.138, 19.752], [-16.078, 7.161, 19.61], [-12.294, 11.121, 19.624], [-15.857, 10.255, 19.694], [-18.902, 9.117, 19.878], [-13.291, 5.026, 19.616], [-18.51, 12.247, 19.511], [-12.154, 4.815, 22.505], [-14.853, 6.883, 22.451], [-18.146, 5.814, 22.496], [-14.161, 9.887, 22.366], [-17.42, 8.876, 22.511], [-11.547, 7.806, 22.484], [-16.981, 11.942, 22.352], [-20.187, 10.802, 22.424], [-10.46, 4.533, 25.213], [-13.172, 6.546, 25.213], [-16.465, 5.539, 25.213], [-12.591, 9.565, 25.213], [-15.884, 8.559, 25.213], [-19.176, 7.552, 25.213], [-15.302, 11.578, 25.213], [-18.595, 10.572, 25.213], [-11.365, 6.243, 27.912], [-14.077, 8.256, 27.912], [-17.369, 7.249, 27.912], [-13.496, 11.275, 27.912], [-16.788, 10.269, 27.912], [-20.081, 9.262, 27.912], [-14.658, 5.236, 27.912], [-19.5, 12.281, 27.912]]}, "work_of_adhesion_is_capped": "The calculated work to part is larger than the metal's own work of cohesion, so the work of adhesion is the latter. The work to part is the interface's, and a margin of under about 0.1 J/m² doesn't settle which would break first.", "run_times": ["search of a film's placings with PET-MAD (104 atoms): 36 s on 16 vCPUs (AMD EPYC).", "r²SCAN+rVV10 relaxation of a slab, 5 runs (32 to 104 atoms): 25 to 120 s each on 16 vCPUs (AMD EPYC, Intel Xeon)."]}